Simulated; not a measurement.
{"formula": "AuI", "space_group": "Cmme", "property": "band gap", "method": {"name": "HSE06, without phonons or spin–orbit coupling, but for the values that name the coupling", "program": "dft", "known_error": "In our tests on 150 semiconductors to which it gave 1 to 4 eV, HSE06 missed the measured gap by 0.3 eV on average, and was up to about 1 eV too narrow in ionic ones."}, "notes": ["HSE06's band edges were sought on its k-mesh, at points where the ground state's bands lie at or near their edges, and where its own levels pointed to a narrower gap. So a place that symmetry doesn't fix is usually taken from those bands, and is only rough.", "The change that spin–orbit coupling makes to the gap is from HSE06 made self-consistent with it.", "In our tests on 16 gaps under 4 eV, HSE06 with the coupling was 0.2 eV narrower than measured on average, and it can be 1 eV narrower in an ionic crystal.", "Coordinates of k are in the reciprocal axes of the conventional cell."], "caution": "The crystal's structure or ground state is in some doubt; see the notes after the results.", "structure": {"cell": {"a": 5.789, "b": 6.155, "c": 7.219}, "sites": [["Au", "4e", 0.25, 0.25, 0], ["I", "4g", 0, 0.25, 0.3048]], "relaxed_in": "r²SCAN+rVV10", "starting_structure": "a calculated one from the Alexandria database"}, "values": {"band_gap_eV": 1.91, "gap_type": "indirect", "valence_top_at": "zone-boundary point k = (0, 0, 0.5)", "conduction_bottom_at": "near k = (0.5, 0.42, 0.5)", "least_direct_gap_eV": 2.73, "least_direct_gap_at": "near k = (0.84, 0.01, 0)", "band_gap_with_spin_orbit_eV": 1.67, "least_direct_gap_with_spin_orbit_eV": 2.5}, "ground_state": {"method": "r²SCAN+rVV10", "program": "dft", "energy_above_hull_meV_per_atom": 6, "band_gap_eV": 1.32, "band_gap_with_spin_orbit_eV": 1.16, "magnetic_order": "none"}, "notes_on_the_results": {"notes": ["The remaining notes are on the crystal's structure and ground state.", "The crystal's relaxation moved far from the starting structure.", "The crystal's relaxation began in space group C2/m with 4 atoms in the primitive cell, and ended within 0.03 Å of the higher symmetry of space group Cmme."]}, "run_times": {"this_property": ["HSE06 single point with band energies, 2 runs (4 atoms): 8 s (30 k-points, bands at 3 k-points) and 17 s (128 k-points, bands at 5 k-points) on 16 vCPUs (Intel Xeon).", "HSE06+SOC single point with band energies (4 atoms, 30 k-points, bands at 3 k-points): 27 s on 16 vCPUs (AMD EPYC).", "Together these used 14 vCPU-minutes."]}}